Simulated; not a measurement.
{"series": "Guests in place of Si at the Σ9 (221)[1-10] symmetric tilt boundary of CoSi2 (fluorite)", "what_changes": "the guest", "about": "These values are gathered from the members' own records, and the series may have further members that aren't given here. A pair of members is compared in the methods that have both. The methods disagree on it if two put it in opposite orders, each by more than any stated margin, and it's otherwise too close to tell if one is within that margin. Signs are counted likewise. A percentage is null where the mean size is within the margin. Agreement between methods doesn't show that they're right.", "quantities": [{"quantity": "segregation energy, in eV: the guest's lowest form at the boundary less its lowest in the bulk, so negative where it's bound", "methods_and_checks": [{"for": ["B in place of Si", "C in place of Si", "Al in place of Si", "P in place of Si", "S in place of Si", "Ti in place of Si", "Cu in place of Si", "As in place of Si", "Ru in place of Si", "Sb in place of Si", "W in place of Si"], "about": "r²SCAN relaxations, from a learned potential's search, with the other methods as single points on those structures, scaled to their own lattices. They're at 0 K, with one guest in a small periodic cell. A guest is kept to its named sort of site, in the bulk too, though it may prefer another. In our tests on 6 cases in conducting compounds, twice the area moved the lowest segregation energy by 0.03 eV on average (3% of the mean size, and at most 0.05 eV), and the change in the work of separation by 0.02 eV on average (2% of the mean size, and at most 0.03 eV). Harder searches on other potentials found a form over 0.05 eV lower, in the bulk or at the boundary, in 1 of 20 random cases, and on the faces in 1 of 20. The wider cells were of NiAl, RuAl and TiN, the searches were in those, ZrN and TaN, and neither had a silicide or an antisite. Too few measurements could be compared to pass or fail our segregation energies in conducting compounds. Against the only one, a loosely measured free energy in NiAl, r²SCAN bound the guest too strongly, by 438% of the measured size."}, {"for": ["Cl in place of Si"], "about": "r²SCAN relaxations, from a learned potential's search, with the other methods as single points on those structures, scaled to their own lattices. They're at 0 K, with one guest in a small periodic cell. A guest is kept to its named sort of site, in the bulk too, though it may prefer another. In our tests on 6 cases in conducting compounds, twice the area moved the lowest segregation energy by 0.03 eV on average (3% of the mean size, and at most 0.05 eV), and the change in the work of separation by 0.02 eV on average (2% of the mean size, and at most 0.03 eV). Harder searches on other potentials found a form over 0.05 eV lower, in the bulk or at the boundary, in 1 of 20 random cases, and on the faces in 1 of 20. The wider cells were of NiAl, RuAl and TiN, the searches were in those, ZrN and TaN, and neither had a silicide or an antisite. The perfect crystal's energy, from which a segregation energy counts, is corrected to a cell of 324 sites, by r²SCAN's change there, in every method. Too few measurements could be compared to pass or fail our segregation energies in conducting compounds. Against the only one, a loosely measured free energy in NiAl, r²SCAN bound the guest too strongly, by 438% of the measured size."}, {"for": ["Mn in place of Si", "Co in place of Si"], "about": "r²SCAN relaxations, from a learned potential's search, with the other methods as single points on those structures, scaled to their own lattices. They're at 0 K, with one guest in a small periodic cell. A guest is kept to its named sort of site, in the bulk too, though it may prefer another. In our tests on 6 cases in conducting compounds, twice the area moved the lowest segregation energy by 0.03 eV on average (3% of the mean size, and at most 0.05 eV), and the change in the work of separation by 0.02 eV on average (2% of the mean size, and at most 0.03 eV). Harder searches on other potentials found a form over 0.05 eV lower, in the bulk or at the boundary, in 1 of 20 random cases, and on the faces in 1 of 20. The wider cells were of NiAl, RuAl and TiN, the searches were in those, ZrN and TaN, and neither had a silicide or an antisite. Too few measurements could be compared to pass or fail our segregation energies in conducting compounds. Against the only one, a loosely measured free energy in NiAl, r²SCAN bound the guest too strongly, by 438% of the measured size."}], "members": [{"member": "B in place of Si", "r²SCAN": -1.17, "PBEsol": -1.19, "RPBE": -1.03}, {"member": "C in place of Si", "r²SCAN": -1.24, "PBEsol": -1.2, "RPBE": -1.1}, {"member": "Al in place of Si", "r²SCAN": -0.39, "PBEsol": -0.36, "RPBE": -0.33}, {"member": "P in place of Si", "r²SCAN": -0.34, "PBEsol": -0.3, "RPBE": -0.34}, {"member": "S in place of Si", "r²SCAN": -0.81, "PBEsol": -0.72, "RPBE": -0.75}, {"member": "Cl in place of Si", "r²SCAN": -1.01, "PBEsol": -0.82, "RPBE": -0.8}, {"member": "Ti in place of Si", "r²SCAN": -1.27, "PBEsol": -1.39, "RPBE": -1.22}, {"member": "Mn in place of Si", "r²SCAN": -0.77, "PBEsol": -1.15, "RPBE": -0.92}, {"member": "Co in place of Si", "note": "A form at the boundary that relaxed about 0.1 eV lower isn't counted, since in it the guest and another defect lie apart.", "r²SCAN": -0.65, "PBEsol": -1.15, "RPBE": -0.95}, {"member": "Cu in place of Si", "r²SCAN": -0.61, "PBEsol": -0.62, "RPBE": -0.53}, {"member": "As in place of Si", "r²SCAN": -0.29, "PBEsol": -0.27, "RPBE": -0.29}, {"member": "Ru in place of Si", "r²SCAN": -1.21, "PBEsol": -1.41, "RPBE": -1.26}, {"member": "Sb in place of Si", "r²SCAN": -0.63, "PBEsol": -0.63, "RPBE": -0.6}, {"member": "W in place of Si", "r²SCAN": -0.86, "PBEsol": -1.06, "RPBE": -0.88}], "agreement": {"margin": 0.05, "PBEsol against r²SCAN": {"on_each_member's_sign": {"agree": 14, "disagree": 0}, "on_each_pair's_order": {"agree": 68, "disagree": 6, "too_close_to_tell": 17}, "mean_difference": -0.0729, "mean_absolute_difference_as_percent_of_the_mean_size": 16.4, "mean_absolute_difference_in_changes_between_members_as_percent_of_their_mean_size": 51.7}, "RPBE against r²SCAN": {"on_each_member's_sign": {"agree": 14, "disagree": 0}, "on_each_pair's_order": {"agree": 71, "disagree": 5, "too_close_to_tell": 15}, "mean_difference": 0.0179, "mean_absolute_difference_as_percent_of_the_mean_size": 11.5, "mean_absolute_difference_in_changes_between_members_as_percent_of_their_mean_size": 34.9}}}, {"quantity": "change in the ideal work of separation, in eV for each guest, when the boundary is parted into two free faces, with the guest in its lowest form on or just under either face", "methods_and_checks": [{"for": ["B in place of Si", "C in place of Si", "Al in place of Si", "P in place of Si", "S in place of Si", "Cl in place of Si", "Ti in place of Si", "Cu in place of Si", "As in place of Si", "Ru in place of Si", "Sb in place of Si", "W in place of Si"], "about": "r²SCAN relaxations, from a learned potential's search, with the other methods as single points on those structures, scaled to their own lattices. They're at 0 K, with one guest in a small periodic cell. A guest is kept to its named sort of site, in the bulk too, though it may prefer another. In our tests on 6 cases in conducting compounds, twice the area moved the lowest segregation energy by 0.03 eV on average (3% of the mean size, and at most 0.05 eV), and the change in the work of separation by 0.02 eV on average (2% of the mean size, and at most 0.03 eV). Harder searches on other potentials found a form over 0.05 eV lower, in the bulk or at the boundary, in 1 of 20 random cases, and on the faces in 1 of 20. The wider cells were of NiAl, RuAl and TiN, the searches were in those, ZrN and TaN, and neither had a silicide or an antisite. Too few measurements could be compared to pass or fail our changes to cohesion in conducting compounds. r²SCAN had the right sign for 0 of 2 guests that mechanical tests find to strengthen NiAl's boundaries, or for 2 of 2 with the guest left where the cut finds it. No other compound was checked."}, {"for": ["Mn in place of Si", "Co in place of Si"], "about": "r²SCAN relaxations, from a learned potential's search, with the other methods as single points on those structures, scaled to their own lattices. They're at 0 K, with one guest in a small periodic cell. A guest is kept to its named sort of site, in the bulk too, though it may prefer another. In our tests on 6 cases in conducting compounds, twice the area moved the lowest segregation energy by 0.03 eV on average (3% of the mean size, and at most 0.05 eV), and the change in the work of separation by 0.02 eV on average (2% of the mean size, and at most 0.03 eV). Harder searches on other potentials found a form over 0.05 eV lower, in the bulk or at the boundary, in 1 of 20 random cases, and on the faces in 1 of 20. The wider cells were of NiAl, RuAl and TiN, the searches were in those, ZrN and TaN, and neither had a silicide or an antisite. Too few measurements could be compared to pass or fail our changes to cohesion in conducting compounds. r²SCAN had the right sign for 0 of 2 guests that mechanical tests find to strengthen NiAl's boundaries, or for 2 of 2 with the guest left where the cut finds it. No other compound was checked."}], "members": [{"member": "B in place of Si", "r²SCAN": 0.16, "PBEsol": 0.22, "RPBE": 0.2}, {"member": "C in place of Si", "r²SCAN": -0.02, "PBEsol": 0.01, "RPBE": 0.02}, {"member": "Al in place of Si", "r²SCAN": 0.32, "PBEsol": 0.27, "RPBE": 0.34}, {"member": "P in place of Si", "r²SCAN": -0.49, "PBEsol": -0.45, "RPBE": -0.48}, {"member": "S in place of Si", "r²SCAN": -1.2, "PBEsol": -1.09, "RPBE": -1.16}, {"member": "Cl in place of Si", "r²SCAN": -2.71, "PBEsol": -2.39, "RPBE": -2.62}, {"member": "Ti in place of Si", "r²SCAN": 0.94, "PBEsol": 1.12, "RPBE": 0.93}, {"member": "Mn in place of Si", "r²SCAN": -0.04, "PBEsol": 0.47, "RPBE": 0.22}, {"member": "Co in place of Si", "note": "A form at the boundary that relaxed about 0.1 eV lower isn't counted, since in it the guest and another defect lie apart.", "r²SCAN": -0.32, "PBEsol": -0.11, "RPBE": -0.18}, {"member": "Cu in place of Si", "r²SCAN": -0.08, "PBEsol": 0.01, "RPBE": -0.08}, {"member": "As in place of Si", "r²SCAN": -1.13, "PBEsol": -1.06, "RPBE": -1.08}, {"member": "Ru in place of Si", "r²SCAN": 0.29, "PBEsol": 0.53, "RPBE": 0.36}, {"member": "Sb in place of Si", "r²SCAN": -1.69, "PBEsol": -1.55, "RPBE": -1.58}, {"member": "W in place of Si", "r²SCAN": 0.49, "PBEsol": 0.73, "RPBE": 0.58}], "agreement": {"margin": 0.05, "PBEsol against r²SCAN": {"on_each_member's_sign": {"agree": 11, "disagree": 0, "too_close_to_tell": 3}, "on_each_pair's_order": {"agree": 83, "disagree": 2, "too_close_to_tell": 6}, "mean_difference": 0.156, "mean_absolute_difference_as_percent_of_the_mean_size": 23.2, "mean_absolute_difference_in_changes_between_members_as_percent_of_their_mean_size": 14.6}, "RPBE against r²SCAN": {"on_each_member's_sign": {"agree": 12, "disagree": 0, "too_close_to_tell": 2}, "on_each_pair's_order": {"agree": 87, "disagree": 0, "too_close_to_tell": 4}, "mean_difference": 0.0679, "mean_absolute_difference_as_percent_of_the_mean_size": 9.8, "mean_absolute_difference_in_changes_between_members_as_percent_of_their_mean_size": 6.8}}}]}